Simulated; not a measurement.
{"formula": "LiTl3Co2Cl8", "space_group": "P-3m1", "property": "band gap", "method": {"name": "HSE06, without phonons or spin–orbit coupling, but for the values that name the coupling", "program": "dft", "known_error": "In our tests on 44 magnetic insulators of 3d metals, HSE06 missed the measured gap, mostly an edge of absorption, by 0.7 eV on average, and was usually too wide."}, "notes": ["Whether the gap is direct is judged in the zone of the magnetic cell, which is twice as large as the crystal's primitive cell and folds its bands.", "Excitations within a partly filled d shell can absorb light far below this gap.", "That is with the moments along c, and is only an estimate, since a magnet's band edges may be other states in the two methods.", "The remaining notes are on the crystal's structure and ground state.", "r²SCAN+U+rVV10 can choose the wrong magnetic order, or give one to a crystal that really has none."], "structure": {"cell": {"a": 6.938, "c": 8.803}, "sites": [["Li", "1a", 0, 0, 0], ["Tl", "1b", 0, 0, 0.5], ["Tl", "2d", "1/3", "2/3", 0.121], ["Co", "2d", "1/3", "2/3", 0.71], ["Cl", "2d", "1/3", "2/3", 0.457], ["Cl", "6i", 0.1611, 0.8389, 0.8152]], "relaxed_in": "r²SCAN+U+rVV10 (U = 2.3 eV on Co)", "starting_structure": "a calculated one from the Alexandria database"}, "values": {"band_gap_eV": 4.23, "gap_type": "indirect", "least_direct_gap_eV": 4.3, "band_gap_with_spin_orbit_eV": 4.18, "sizes_of_the_largest_moments_within_atomic_spheres_μB": {"Co": 2.57}}, "ground_state": {"method": "r²SCAN+U+rVV10", "program": "dft", "energy_above_hull_meV_per_atom": 47, "band_gap_eV": 3.31, "band_gap_with_spin_orbit_eV": 3.26, "magnetic_order": "antiferromagnetic"}, "notes_on_the_results": {"notes": ["The gap with spin–orbit coupling is HSE06's, less the 0.05 eV that the coupling takes from the gap in r²SCAN+U+rVV10 on this structure."]}, "run_times": {"this_property": ["HSE06 single point with band energies (28 atoms, 8 k-points, bands at 5 k-points, spin-polarised): 2.3 min on 32 vCPUs (Intel Xeon)."]}}